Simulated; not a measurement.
{"formula": "Cs2BaPu2O7", "space_group": "I4/mmm", "property": "band gap", "method": {"name": "HSE06, without phonons or spin–orbit coupling", "program": "dft", "known_error": "We have no test on such magnets, and in our tests on four magnetic dioxides of actinides HSE06 missed the measured gap by 0.3 eV on average."}, "notes": ["Whether the gap is direct is judged in the zone of the magnetic cell, which is twice as large as the crystal's primitive cell and folds its bands.", "Spin–orbit coupling, which is left out, splits a partly filled f shell, and may change this gap markedly.", "The remaining notes are on the crystal's structure and ground state.", "A partly filled 5f shell has several states in r²SCAN, and a calculation can end in one that is up to 0.1 eV per atom above the lowest, with another gap and another ranking of the magnetic orders.", "r²SCAN puts the filled 5f levels of plutonium too high and the empty ones too low, so the real gap may be much wider than r²SCAN's, as it was by 1.5 to 2 eV in our tests of three dioxides.", "r²SCAN can choose the wrong magnetic order, or give one to a crystal that really has none."], "caution": "The crystal's structure or ground state is in some doubt; see the notes after the results.", "structure": {"cell": {"a": 4.376, "c": 23.545}, "sites": [["Cs", "4e", 0, 0, 0.1914], ["Ba", "2a", 0, 0, 0], ["Pu", "4e", 0, 0, 0.4088], ["O", "2b", 0, 0, 0.5], ["O", "4e", 0, 0, 0.3254], ["O", "8g", 0, 0.5, 0.0833]], "relaxed_in": "r²SCAN", "starting_structure": "a calculated one from the Alexandria database"}, "values": {"band_gap_eV": 2.75, "gap_type": "indirect", "least_direct_gap_eV": 2.92, "band_gap_with_spin_orbit_eV": null}, "ground_state": {"method": "r²SCAN", "program": "dft", "energy_above_hull_meV_per_atom": 0, "band_gap_eV": 1.13, "band_gap_with_spin_orbit_eV": 1.0, "magnetic_order": "antiferromagnetic"}, "notes_on_the_results": {"notes": ["HSE06 with spin–orbit coupling isn't set up here for magnets. The change that the coupling makes in r²SCAN would leave a gap of 2.63 eV, but what it does to this partly filled shell there needn't hold in HSE06.", "The remaining notes are on the crystal's structure and ground state.", "The ground state's moments on plutonium are the spins alone, without the orbital moments that spin–orbit coupling brings. The real moments on plutonium, and their order, may be quite different, or they may vanish.", "A distortion to a lower symmetry strains the crystal by up to 0.2% and shifts atoms by up to 0.03 Å, which is averaged out in the structure that is given."]}, "run_times": {"this_property": ["HSE06 single point with band energies, 2 runs (24 atoms, 20 k-points, bands at 7 k-points, spin-polarised): 39 to 61 min each on 16 vCPUs (AMD EPYC).", "PBEsol+U single point, 2 runs (24 atoms, 8 k-points, spin-polarised): 9 to 47 s each on 4 vCPUs.", "PBEsol+U search for the lowest filling of the orbitals (24 atoms, 8 k-points, spin-polarised, light settings): 2.7 min on 4 vCPUs (Intel Xeon).", "Together these used 27 vCPU-hours."]}}